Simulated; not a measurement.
{"formula": "Sr2NpHfO6", "space_group": "C2/m", "property": "relaxed structure and formation energy", "method": {"name": "r²SCAN", "program": "dft", "known_error": "On compounds of Pa to Cm in our tests, with or without rVV10, it missed over 50 measured formation enthalpies by 0.07 to 0.08 eV per atom and 147 volumes by 2.2% on average."}, "notes": ["A learned potential took the relaxation's first steps, and DFT finished it. No distortion of lower symmetry was looked for, except any that an order of spins or orbitals brings, so the crystal may be unstable against one.", "The values with spin–orbit coupling rest on a further run, with no atom moved and the spins started along c. All the others leave it out. With Pa to Cm we haven't tested the coupling's effect on the formation energy against measurement, and it can differ much between functionals and between programs.", "The hull is built from a list of measured and predicted phases of these elements, in the same method. Most of those were relaxed by a learned potential and then loosely by DFT, which in a few left the potential's cell as it was.", "In our tests the cohesive energies of 22 transition metals missed by 0.4 eV per atom on average, and a compound carries its elements' errors in proportion.", "In our tests the cohesive energies of Th to Cm missed by up to 1 eV per atom.", "A label such as O1 counts that element's sites, in the structure's order.", "Our list of phases has no other structure of this formula, so none was compared.", "A partly filled 5f shell has several states in r²SCAN, and a calculation can end in one that is up to 0.1 eV per atom above the lowest, with another gap and another ranking of the magnetic orders.", "The moments on neptunium are the spins alone, without the orbital moment, which opposes the spin and is usually as large or larger. The real moments on neptunium, and their order, may be quite different, or they may vanish.", "Neptunium has no stable isotope, so this crystal is radioactive.", "Its gap is called direct or indirect in the zone of the magnetic cell, which is twice as large as the crystal's primitive cell and folds its bands. r²SCAN puts the filled 5f levels of neptunium too high and the empty ones too low, so the real gap may be much wider than r²SCAN's, as it was by 1.5 to 2 eV in our tests of three dioxides.", "r²SCAN can choose the wrong magnetic order, or give one to a crystal that really has none."], "values": {"formation_energy_eV_per_atom": -3.516, "energy_above_hull_meV_per_atom": 27, "cohesive_energy_eV_per_atom": 6.65, "band_gap_eV": 1.78, "gap_is_direct": true, "least_direct_gap_eV": 1.78, "density_g_per_cm3": 7.69, "volume_Å3_per_atom": 14.83, "magnetic_order": "antiferromagnetic", "kind_of_order_is_decided_in_this_method": true, "net_moment_μB_per_formula_unit": 0.0, "formation_energy_with_spin_orbit_eV_per_atom": -3.516, "band_gap_with_spin_orbit_eV": 1.71, "dimensions_of_bonding": 3, "is_polar": false, "nearest_neighbours_Å": {"Hf–O": 2.09, "Np–O": 2.23, "Sr–O": 2.5}, "neighbours": {"Sr": "7 O (5 at 2.50 to 2.61 and 2 at 3.05 Å) [4 more O at 3.32 to 3.39 Å]", "Np": "6 O (4 at 2.23 and 2 at 2.24 Å) [NpO₆ octahedron, angles 86 to 94°]", "Hf": "6 O (4 at 2.09 and 2 at 2.10 Å) [HfO₆ octahedron]", "O1": "1 Hf at 2.10 Å, 1 Np at 2.24 Å and 3 Sr (1 at 2.50 and 2 at 3.05 Å)", "O2": "1 Hf at 2.09 Å, 1 Np at 2.23 Å and 2 Sr at 2.60 and 2.61 Å"}, "shortest_distances_of_other_pairs_Å": {"Sr–Hf": 3.55, "Sr–Np": 3.57}, "lowest_mixture_of_other_formulas": [{"formula": "SrHfO3", "space_group": "Pnma", "share_of_atoms": 0.5, "formation_energy_eV_per_atom": -3.652, "structure_is_from": "the Materials Project"}, {"formula": "SrNpO3", "space_group": "Pnma", "share_of_atoms": 0.5, "formation_energy_eV_per_atom": -3.433, "structure_is_from": "OQMD"}], "energy_above_that_mixture_meV_per_atom": 27}, "structure": {"cell": {"a": 10.208, "b": 5.951, "c": 5.966, "beta": 125.06}, "sites": [["Sr", "4i", 0.2483, 0, 0.7317], ["Np", "2a", 0, 0, 0], ["Hf", "2d", 0, 0.5, 0.5], ["O", "4i", 0.2596, 0, 0.1614], ["O", "8j", 0.0556, 0.2565, 0.3156]], "relaxed_in": "r²SCAN", "before_relaxation": {"source": "a calculated one from the Open Quantum Materials Database", "space_group": "C2/m", "cell": {"a": 10.179, "b": 5.942, "c": 5.962, "beta": 125.07}, "sites": [["Sr", "4i", 0.2483, 0, 0.731], ["Np", "2a", 0, 0, 0], ["Hf", "2d", 0, 0.5, 0.5], ["O", "4i", 0.2606, 0, 0.1578], ["O", "8j", 0.058, 0.2573, 0.3194]]}}, "notes_on_the_results": {"notes": ["A run with spin–orbit coupling can settle in several states, so it was started both afresh and from the saved density of a run without the coupling. The start from the density gives the values with the coupling, since it ended 137 meV per Np atom below the fresh start, which had a gap of 1.42 eV. These starts can't rule out a still lower state. Each run that read the density was on the DFT code, and its time includes a repeat of the run that saved it.", "The lowest orders that were compared lie within 1 meV per magnetic atom of each other, so in this method the crystal would order only below about 10 K, if at all, unless other pairs of spins couple more strongly.", "Through its 7 O, Sr shares edges with 4 Sr, 3 Np and 3 Hf, and corners with 2 Sr, 1 Np and 1 Hf. Through its 6 O, Np shares edges with 6 Sr, and corners with 2 Sr and 6 Hf. Through its 6 O, Hf shares edges with 6 Sr, and corners with 2 Sr and 6 Np.", "The formation energy is relative to fcc Sr (ferromagnetic in r²SCAN, unlike the real metal; the moments lower that metal by about 8 meV per Sr atom), α-Np, hcp Hf and O₂ molecules."]}, "run_times": {"relaxation_and_ground_state": ["The learned potential PET-OMat, first guess at the structure, which DFT may not use (10 atoms): 9 s on 4 vCPUs (AMD EPYC).", "r²SCAN single point, 7 runs: from 13 s (10 atoms, 4×4×4 k-mesh, light settings) to 88 s (20 atoms, 36 k-points, spin-polarised, light settings) on 4 vCPUs (Intel Xeon), summing to 7.0 min.", "r²SCAN single point, 5 runs (spin-polarised): from 23 s (20 atoms, 32 k-points, light settings) to 1.8 min (20 atoms, 160 k-points) on 16 vCPUs (Intel Xeon), summing to 4.4 min.", "r²SCAN relaxation (10 atoms, 4×4×4 k-mesh, spin-polarised, 7 steps): 55 s on 16 vCPUs (Intel Xeon).", "r²SCAN single point with band energies, 3 runs (20 atoms, spin-polarised): from 45 s (24 k-points, bands at 12 k-points) to 2.4 min (160 k-points, bands at 77 k-points) on 16 vCPUs (Intel Xeon), summing to 5.5 min.", "r²SCAN+SOC single point with band energies, 2 runs (20 atoms, 24 k-points): 2.2 min (bands at 12 k-points) and 16 min (with a search for the band edges over many further k-points) on 16 vCPUs (Intel Xeon).", "r²SCAN+SOC single point with band energies (20 atoms, 24 k-points, bands at 12 k-points): 7.6 min on 4 vCPUs (Intel Xeon).", "Together these used 8.6 vCPU-hours."]}}